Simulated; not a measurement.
{"formula": "MgBeS2", "space_group": "I-42d", "property": "band gap", "method": {"name": "HSE06, without phonons or spin–orbit coupling, but for the values that name the coupling", "program": "dft"}, "structure": {"cell": {"a": 5.361, "c": 10.105}, "sites": [["Mg", "4a", 0, 0, 0], ["Be", "4b", 0, 0, 0.5], ["S", "8d", 0.2986, 0.25, 0.125]], "relaxed_in": "r²SCAN", "starting_structure": "a calculated one from the Alexandria database"}, "values": {"band_gap_eV": 4.18, "gap_type": "direct", "valence_top_at": "Γ", "conduction_bottom_at": "Γ", "least_direct_gap_eV": 4.18, "band_gap_with_spin_orbit_eV": 4.16}, "ground_state": {"method": "r²SCAN", "program": "dft", "energy_above_hull_meV_per_atom": 63, "band_gap_eV": 3.66, "magnetic_order": "none"}, "notes_on_the_results": {"notes": ["The gap with spin–orbit coupling is HSE06's, less the 0.02 eV that the coupling takes from the gap in r²SCAN on this structure."], "on_the_method": {"known_error": "In our tests on crystals other than halides to which it gave 4 to 6 eV, HSE06 missed 14 measured band gaps by 0.4 eV on average, nearly always too narrow, and 28 edges of absorption by as much, either way."}}, "run_times": {"this_property": ["HSE06 single point (8 atoms, 32 k-points): 7 s on 16 vCPUs (AMD EPYC).", "r²SCAN+SOC single point with band energies (8 atoms, 75 k-points, with a search for the band edges over many further k-points): 8 s on 16 vCPUs (AMD EPYC).", "Together these used 4.0 vCPU-minutes.", "Of these, the runs added for a study of the band edges with spin–orbit coupling (methods run: r²SCAN+SOC) used 2.1 vCPU-minutes.", "A calculation may also rest on runs that weren't added for it."]}}